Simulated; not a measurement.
{"formula": "TmFe4B", "space_group": "P6/mmm", "property": "magnetic ground state among collinear orders", "method": {"name": "r²SCAN", "program": "our DFT code", "known_error": "On metals of V to Ni other than oxides and halides in our tests, it told rightly whether a magnet has a net moment or is an antiferromagnet in 82 of 96, made strong magnets' net moments 14% too large on average, and gave moments to 13 of 22 that have no magnetic order. Its competing phases and elements may have used one too. Put on one zero, their energies agreed within 0.13 meV per atom in nine of ten, but about one magnetic run in fifty ended in another state."}, "notes": ["The moments are spins alone, and a site's is that within a sphere whose radius is about 0.4 of its atom's shortest bond.", "A label such as Tm1 counts that element's sites, in the structure's order.", "Moments that are too large can reverse the polarisation's sign, as they do in iron.", "Tm is calculated as trivalent, with its 4f electrons held in the core, so their moment and levels are left out. Its PAW file is pslibrary's, regenerated with an added f projector that was set by agreement with VASP.", "r²SCAN puts the magnetic metals Cr, Fe and Co too low in energy beside many of their compounds, so one that has been made can seem unstable, most of all where that element is among its competing phases.", "In our tests r²SCAN made most magnetic metals' net moments too large, a few by over half. A weak moment can be several times too large, and even a large one may not be real."], "caution": "Some of these results are doubtful; see the notes after them.", "values": {"magnetic_order_without_4f_moments": "ferromagnetic", "kind_of_order_is_decided_in_this_method": true, "net_moment_without_4f_moments_μB_per_formula_unit": 8.37, "magnetisation_without_4f_moments_T": 1.27, "site_moments_without_4f_moments_μB": {"Tm1": -0.26, "Tm2": -0.25, "Fe1": 2.77, "Fe2": 2.22, "B": -0.19}, "spin_polarisation_at_fermi_level_percent_without_4f_moments": -8, "list_of_orders": [{"order": "parallel spins", "energy_meV_per_magnetic_atom": 0}, {"order": "spins opposed in none of the Fe1–Fe2 pairs at 2.47 Å, all of the Fe2–Fe2 pairs at 3.02 Å and none at 4.01 Å", "energy_meV_per_magnetic_atom": 27}, {"order": "spins opposed in half of the Fe1–Fe2 pairs at 2.47 Å, half of the Fe2–Fe2 pairs at 3.02 Å and all at 4.01 Å", "energy_meV_per_magnetic_atom": 142}, {"order": "spins opposed in all of the Fe1–Fe2 pairs at 2.47 Å, all of the Fe2–Fe2 pairs at 3.02 Å and none at 4.01 Å", "energy_meV_per_magnetic_atom": 280}]}, "structure": {"cell": {"a": 5.026, "c": 7.032}, "sites": [["Tm", "1a", 0, 0, 0], ["Tm", "1b", 0, 0, 0.5], ["Fe", "2c", "1/3", "2/3", 0], ["Fe", "6i", 0.5, 0, 0.285], ["B", "2d", "1/3", "2/3", 0.5]], "relaxed_in": "r²SCAN", "starting_structure": "a calculated one from the Materials Project"}, "ground_state": {"method": "r²SCAN", "program": "our DFT code", "energy_above_hull_meV_per_atom": 21}, "notes_on_the_results": {"notes": ["By their coarse meshes of k-points, the list's energies can be several meV off.", "The polarisation is averaged over about 0.1 eV, and is negative since it favours the minority spin.", "The opposed moments on Tm are too small to count in the order's name, and over 0.5 μB they would make it ferrimagnetic.", "This is the lowest state found from 18 collinear starts. The list's distances and energies, per Fe, are from rougher runs with fewer k-points, on the structure relaxed from parallel spins. With the two compared states relaxed and with the full k-points, the best other state lies 26 meV per Fe higher. The list leaves out further states, from +161 up."]}}